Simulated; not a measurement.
{"step": "Rh(CH2CHCHCH2)(Cp)* → Rh(CH2CHCHCH)(Cp)* + H*", "abbreviations": {"Cp": "cyclopentadienyl, C5H5"}, "face": "Rh(111)", "about": "Part of a network of reactions for the thermal atomic layer deposition of Rh on itself. The slab was cut from the crystal at rev-vdW-DF2's lattice (a = 3.811 Å), and is 6.6 Å thick, with its lowest 50% of atoms held. In rev-vdW-DF2's tests of this slab with Cl, CO and an adatom, a finer k-mesh than the energies' moved an energy of adsorption by up to 0.01 eV (0.6%), a wider cell (where the site was the same) by 0.04 eV (2.1%), and more held layers by 0.06 eV (3.0%), where the percentages are of those energies' mean size. The clean slab has no moment in rev-vdW-DF2, but r²SCAN+rVV10 has a magnetic state that is 3 meV an atom lower, which isn't used.", "method": "Plane-wave PAW DFT in our DFT code. rev-vdW-DF2 made the structures and vibrations, from starts that learned potentials proposed, and r²SCAN+rVV10, optB88-vdW and RPBE are single points on those structures. optB88-vdW is close kin to rev-vdW-DF2, so their agreement shows little, and RPBE has no dispersion, so it binds large fragments too weakly. A star marks what is adsorbed. Each fragment is alone in its cell on a clean face, where a film that grows is crowded and rough. Energies are electronic, with no zero-point energy unless they say so. The slab is Rh100, with its lowest 50 atoms held, in a cell of 1.57 nm² by 25 Å, with a dipole correction. Its k-mesh is 2×2 shifted for structures and 3×3 for energies, which are extrapolated from a Gaussian smearing of 0.2 eV. Each energy had a search for lower electronic states. rev-vdW-DF2's also tested for a magnet, and the other methods have spin only where it found one. Wavenumbers are with the slab held still, so by the reduced mass the stretch of a bond to one of its atoms is too low, by up to about half where that atom is much the lighter. Reactants and products are each at their lowest found, and apart, from runs that aren't among those timed here. For a metal complex that any cycle doses, a whole silane, H2, O2, O3 and N2O, that is only among the forms in which it lands from the gas. Free molecules and solids were relaxed in rev-vdW-DF2 too, in cells and meshes of their own, and each method has one cutoff for them and the slab. Atoms count as bonded within 1.22 times the sum of their covalent radii plus 0.1 Å, and hollows of different stacking aren't told apart.", "search": "The learned potential PET-MAD began 18 scans and 40 guesses with the bonds half made, and refined the lowest, which it also tried at 24 other places. Another learned potential climbed from 32 copies of the lowest tops. DFT tried 2 of the lowest paths, and a lower one may exist. Moves between sites and conformers are taken to be faster than the step. One calculator jumped between all these structures, which is the likely cause of any warning on its trajectory's energy.", "known_errors": ["Against 15 barriers of small molecules on Ru, Rh, Ir and NiAl, derived from measurements (three are those of functionals that match molecular beams, one of them RPBE), the mean absolute error was 0.41 eV (46% of the mean size) in rev-vdW-DF2, 0.50 (55%) in r²SCAN+rVV10, 0.35 (39%) in optB88-vdW and 0.16 (18%) in RPBE. On average rev-vdW-DF2 put the 7 from the gas 0.56 eV (77%) too low, the 5 splittings on the surface 0.29 eV (31%) too low and the 3 recombinations 0.28 eV (22%) too high. In rev-vdW-DF2, 29 differences between them of over 0.2 eV (0.87 on average) were 58% off, and 86% had the right sign. So rev-vdW-DF2 missed our pass mark (0.2 eV and 25%, with differences under 50% off and 85% right in sign). RPBE met it. Trends between faces are barely tested. No measured case had a halogen, a precursor or a large ligand, or was on Mo or a silicide.", "In all 26 whole reactions that were checked against tabulated enthalpies (of metal halides, carbonyls and RuO₄), all four methods put the way from the gaseous precursor to the film too far uphill, by a mean 1.6 to 1.9 eV a molecule (47% to 57% of the mean size). Their spread doesn't show this error, and how it's shared among the steps is unknown.", "A random 162 steps were searched again on PET-MAD alone, about three times as hard and from another seed. In rev-vdW-DF2 its top was over 0.1 eV lower (about 14% of a typical barrier) in 24, and that much higher in 11. Only 10 of the lower ones were converged saddles that lead to the products, and those were at most 0.5 eV lower.", "As a test of the program alone, VASP made r²SCAN+rVV10 single points on the same structures for 1099 steps of smaller fragments without spin. Its barriers differed from our DFT code's by a mean 0.004 eV (0.6% of their mean size), and by at most 0.03."], "outcome": "The top is a saddle that was converged on DFT's forces, with a negative curvature along its mode. DFT relaxations from its two sides gave the structures before and after it. Those could stop at 0.05 eV/Å, so either may be a shelf and no true minimum. It's the highest point of a path of several stages, not all of which DFT followed.", "top_above_the_reactants_eV": {"rev-vdW-DF2": 0.63, "r²SCAN+rVV10": 0.57, "optB88-vdW": 0.76, "RPBE": 0.95, "range": "0.38 eV, 52% of their mean size (0.19 eV without RPBE)"}, "top_above_the_free_molecule_eV": {"rev-vdW-DF2": -2.21, "r²SCAN+rVV10": -2.72, "optB88-vdW": -2.04, "RPBE": 0.38, "range": "3.10 eV, 169% of their mean size (0.68 eV without RPBE)", "signs": "differ, but only by RPBE's"}, "reaction_energy_eV": {"rev-vdW-DF2": -0.66, "r²SCAN+rVV10": -0.72, "optB88-vdW": -0.61, "RPBE": -0.7, "range": "0.11 eV, 16% of their mean size (0.11 eV without RPBE)", "signs": "agree"}, "rates": {"about": "By transition-state theory, at kT/h over the highest in free energy of the top and the two sides, with no tunnelling, diffusion or count of equivalent paths. Where two fragments meet, a constant is per site, and is to be multiplied by both coverages. The adsorbate's atoms vibrate harmonically on a rigid slab, with imaginary modes and those under 50 cm⁻¹ raised to that, which understates the entropy of what is loosely bound.", "°C": [200, 300, 400], "forward": {"rev-vdW-DF2_zero_point_change_to_the_top_eV": -0.21, "rev-vdW-DF2_prefactor_over_the_top_at_300_°C_per_s": "1.5e+12", "log10_rate_constant_per_s": {"rev-vdW-DF2": [7.7, 8.6, 9.2], "r²SCAN+rVV10": [8.3, 9.0, 9.6], "optB88-vdW": [6.3, 7.4, 8.1], "RPBE": [4.3, 5.7, 6.7], "range": [4.0, 3.3, 2.9], "range_without_RPBE": [2.0, 1.6, 1.5]}}, "backward": {"rev-vdW-DF2_zero_point_change_to_the_top_eV": -0.13, "rev-vdW-DF2_prefactor_over_the_top_at_300_°C_per_s": "2.6e+12", "log10_rate_constant_per_s": {"rev-vdW-DF2": [0.0, 2.2, 3.8], "r²SCAN+rVV10": [0.0, 2.2, 3.8], "optB88-vdW": [-0.9, 1.5, 3.2], "RPBE": [-3.9, -1.0, 1.1], "range": [3.9, 3.2, 2.7], "range_without_RPBE": [0.9, 0.7, 0.6]}}, "from_the_gas": {"about": "Of an ideal gas that is trapped at every collision, and then either leaves or takes this step, on 15 sites a nm².", "collisions_per_site_and_s_at_10_Pa": [5400.0, 4900.0, 4500.0], "log10_chance_per_collision": {"rev-vdW-DF2": [0.0, 0.0, 0.0], "r²SCAN+rVV10": [0.0, 0.0, 0.0], "optB88-vdW": [0.0, 0.0, 0.0], "RPBE": [-7.3, -6.9, -6.6], "range": [7.3, 6.9, 6.6], "range_without_RPBE": [0.0, 0.0, 0.0]}}}, "in_rev-vdW-DF2": {"apart": {"Rh(CH2CHCHCH2)(Cp)*": "Rh to 3 Rh; C to 1 Rh (×5)", "Rh(CH2CHCHCH)(Cp)*": "Rh to 3 Rh; C to 2 Rh; C to 1 Rh (×3)", "H*": "H to 3 Rh"}, "along_the_path": {"before": {"eV_against_the_top_on_the_structures_mesh": -0.53, "parting_C2–H3_Å": 1.12, "bonded": "Rh to 4 Rh; C to 2 Rh (×2); C to 1 Rh (×3); H to 1 Rh"}, "top": {"eV_against_the_top_on_the_structures_mesh": 0.0, "parting_C2–H3_Å": 1.59, "bonded": "Rh to 4 Rh; C to 2 Rh (×2); H to 1 Rh (×2); C to 1 Rh (×3)"}, "after": {"eV_against_the_top_on_the_structures_mesh": -0.53, "parting_C2–H3_Å": 2.92, "bonded": "Rh to 4 Rh; C to 2 Rh (×2); H to 3 Rh; C to 1 Rh (×3); H to 1 Rh"}}, "at_the_top": {"bonds_to_the_slab_Å": {"Rh1–Rh(s)": [2.54, 2.54, 2.8, 3.07], "C2–Rh(s)": [2.06, 2.14], "H3–Rh(s)": [1.62], "C5–Rh(s)": [2.23], "C14–Rh(s)": [2.18], "C16–Rh(s)": [2.25, 2.31], "H17–Rh(s)": [1.95], "C18–Rh(s)": [2.25]}, "own_bonds_Å": {"C2–C5": 1.44, "Rh1–C7": 2.15, "C5–C7": 1.47, "Rh1–C9": 2.16, "C7–C9": 1.41, "Rh1–C12": 2.23, "C12–C14": 1.47, "C14–C16": 1.47, "C16–C18": 1.45, "Rh1–C20": 2.06, "C12–C20": 1.45, "C18–C20": 1.47}, "bader_charge_e": -0.15, "bader_charges_e": {"Rh1": 0.3, "C2": -0.21, "C5": -0.07, "C7": -0.06, "C9": -0.1, "C12": -0.07, "C14": -0.09, "C16": -0.16, "C18": -0.08, "C20": -0.08}, "work_function_eV": {"clean": 5.42, "with_it": 4.4}, "d_band_centre_of_the_bonded_atoms_when_clean_eV": -1.77, "largest_move_of_a_slab_atom_Å": 0.28, "wavenumbers_cm-1": "795i 64 74 99 129 136 152 177 196 207 264 285 310 312 369 381 465 472 516 535 590 624 689 713 747 751 780 816 831 853 856 880 885 900 912 938 975 980 1007 1025 1035 1113 1143 1169 1226 1238 1270 1290 1339 1340 1372 1466 1867 2517 2764 2965 3001 3010 3020 3052 3076 3096 3100", "structure_Å": "Rh1 0.00 0.00 2.05; C2 -3.17 -2.28 1.73; H3 -3.65 -3.80 1.75; H4 -3.95 -1.79 2.34; C5 -1.81 -2.20 2.17; H6 -1.21 -3.13 2.05; C7 -1.23 -1.33 3.21; H8 -0.60 -1.86 3.93; C9 -1.62 0.00 3.48; H10 -1.34 0.44 4.45; H11 -2.47 0.46 2.97; C12 1.87 -0.66 3.07; H13 1.64 -1.48 3.74; C14 3.09 -0.69 2.24; H15 3.90 -1.36 2.55; C16 3.39 0.72 1.91; H17 4.46 1.10 1.99; C18 2.32 1.55 2.43; H19 2.42 2.63 2.57; C20 1.48 0.72 3.30; H21 1.04 1.11 4.23; Rh(s) -2.13 -1.21 0.20; Rh(s) -0.88 1.20 -0.01; Rh(s) 0.57 -1.29 -0.05; Rh(s) 1.82 1.17 0.27; Rh(s) -3.56 -3.54 0.16; Rh(s) 3.20 -1.24 0.13; Rh(s) 4.58 1.14 0.04"}}, "notes": ["Whatever has over nine atoms other than H is in a wider cell than the rest. Each energy is taken against its own cell's clean slab."], "notes_on_the_results": {"doubts": ["Rh(CH2CHCHCH2)(Cp)* has a ring that lies on the slab, and holds its Rh by only one carbon, so it's well on the way to splitting."]}, "run_times": ["a search for a fragment's poses with the learned potential PET-MAD (121 atoms): 1,165 s on 16 vCPUs (AMD EPYC).", "a search for a step's saddles with the learned potential PET-MAD (121 atoms): 2,154 s on 16 vCPUs (Intel Xeon).", "rev-vdW-DF2 search for a saddle and its ends in our DFT code, with the learned potential PET-MAD choosing the steps, 2 runs (121 atoms): 1,009 to 1,502 s each on 16 vCPUs (AMD EPYC).", "rev-vdW-DF2 relaxation of a slab in our DFT code (100 atoms): 59 s on 16 vCPUs (AMD EPYC).", "rev-vdW-DF2 single point on a slab in our DFT code, with a search for lower electronic states, 3 runs (100 to 121 atoms): 37 to 1,155 s each on 16 vCPUs (AMD EPYC).", "r²SCAN+rVV10 single point on a slab in our DFT code, with a search for lower electronic states, 2 runs (100 to 121 atoms): 352 to 355 s each on 16 vCPUs (AMD EPYC).", "optB88-vdW single point on a slab in our DFT code, with a search for lower electronic states, 2 runs (100 to 121 atoms): 75 to 156 s each on 16 vCPUs (AMD EPYC, Intel Xeon).", "RPBE single point on a slab in our DFT code, with a search for lower electronic states, 2 runs (100 to 121 atoms): 57 to 122 s each on 16 vCPUs (AMD EPYC, Intel Xeon).", "searches for saddles and their ends with a learned potential, and not DFT (121 atoms): 7 s on one shared H100.", "rev-vdW-DF2 force constants of an adsorbate by finite differences in our DFT code, 4 runs (121 atoms): 1,315 to 4,301 s each on 16 vCPUs (AMD EPYC, Intel Xeon)."]}